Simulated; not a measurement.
{"formula": "LaScSb", "space_group": "P4/nmm", "property": "orbital make-up of the electronic states", "method": {"name": "r²SCAN+rVV10, with Löwdin's projections of the states", "program": "our DFT code", "known_error": "In our tests on 61 crystals, our DFT code and VASP agreed within 0.05 eV on a centre and 1 point on a share nine times in ten, but another choice of orbitals often changes a share by 10 to 60% of itself, and typically moves a centre by 0.1 eV, or by 0.3 for an early metal's d and 0.7 for a metal's p."}, "notes": ["Our DFT code projects the states on free atoms' orbitals, made orthogonal by Löwdin's method, and our own script averages over energy, so counts and shares are approximate.", "A shell's centre is the mean energy of the middle 80% of its filled states, over all its element's atoms, and its marks are the means around their 10% and 90% points. Its count includes its share of the bonds, so a formally empty shell has one too.", "Energies are from the Fermi level, and states are counted down to −12 eV, or −17 for La 5d, Sc 3d, Sb 5s and Sb 5p. A shell may have gaps between its marks, so its centre is a mean and needn't be a level. Weight in a distant band can pull a mark far out, and the centre too.", "Densities of states are of both spins, and are converged to about 5%, except beside narrow peaks and in dips. Those at the Fermi level are averaged over about 0.1 eV, so beside a steep edge they take in its tail.", "The rest of the states lies in shells that aren't named, such as most elements' outer s, or in no orbital, as between the atoms. Most metals' empty p shells aren't projected on, so their neighbours' counts and shares take in part of that weight.", "The d shells of La and Sc are wide enough to take in part of the neighbours' states, so their weight in the filled states and at the Fermi level can be too high.", "The f shell of La is empty in the free atom, so its count is mixed in from other states, and its weight in the filled states and at the Fermi level depends much on the projection.", "These states are calculated without spin–orbit coupling, which would split Sb 5p.", "The remaining notes are on the crystal's structure and ground state.", "r²SCAN+rVV10 can give a metal moments that are too large, or that the real one lacks, and can choose the wrong order."], "caution": "The crystal's structure or ground state is in some doubt; see the notes after the results.", "values": {"filled_shells": {"La 5d": {"electrons_per_atom": 2.3, "centre_eV": -1.86, "lower_mark_eV": null, "upper_mark_eV": -0.3}, "La 4f": {"electrons_per_atom": 0.1, "centre_eV": -1.64, "lower_mark_eV": -4.3, "upper_mark_eV": -0.2}, "Sc 3d": {"electrons_per_atom": 1.9, "centre_eV": -1.23, "lower_mark_eV": -4.3, "upper_mark_eV": -0.2}, "Sb 5s": {"electrons_per_atom": 1.5, "centre_eV": -9.71, "lower_mark_eV": -10.0, "upper_mark_eV": -9.0}, "Sb 5p": {"electrons_per_atom": 3.8, "centre_eV": -3.02, "lower_mark_eV": -4.1, "upper_mark_eV": -2.1}}, "states_at_the_fermi_level_per_eV_per_atom": 0.56, "mean_states_per_eV_per_atom_in_ranges_from_the_fermi_level": {"−1.5 to 0 eV": 0.67, "−0.3 to 0 eV": 0.69, "0 to 0.3 eV": 0.98, "0 to 1.5 eV": 1.05}, "shares_at_the_fermi_level_percent": {"Sc 3d": 57, "La 5d": 27, "La 4f": 4, "Sb 5p": 4, "the rest": 8}, "states_at_the_fermi_level_per_eV_per_atom_of_its_element": {"La 5d": 0.46, "La 4f": 0.067, "Sc 3d": 0.95, "Sb 5s": 0.007, "Sb 5p": 0.062}}, "structure": {"origin_choice": 2, "cell": {"a": 4.435, "c": 8.655}, "sites": [["La", "2c", 0.25, 0.25, 0.3556], ["Sc", "2a", 0.75, 0.25, 0], ["Sb", "2c", 0.25, 0.25, 0.7602]], "relaxed_in": "r²SCAN+rVV10", "starting_structure": "a calculated one from the Alexandria database"}, "ground_state": {"method": "r²SCAN+rVV10", "program": "our DFT code", "energy_above_hull_meV_per_atom": 7, "magnetic_order": "ferromagnetic", "kind_of_order_is_decided_in_this_method": false}, "notes_on_the_results": {"notes": ["Part of La 5d lies far down, among the s bands, which pull its lower mark down to −5.9 eV, so that isn't given as a value.", "Within 1.5 eV of the Fermi level the density of states, per eV and atom and averaged over about 0.1 eV, is highest (1.88) at the upper end of that range. Within 1.5 eV of the Fermi level it is lowest (0.016) at the lower end of that range.", "The remaining notes are on the crystal's structure and ground state.", "The crystal lies 7 meV per atom above another structure of this formula, one from the Materials Project in space group I4/mmm.", "The magnetic order is undecided, since the lowest states are too close to rank with confidence."]}, "run_times": {"this_property": ["Our DFT code, r²SCAN+rVV10 single point with density of states (6 atoms, 256 k-points, 1,800-point k-mesh for the density of states, spin-polarised): 34 s on 16 vCPUs (AMD EPYC)."]}}